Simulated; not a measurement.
{"material": "P-6m2 ZrTe(10-10) on Pm-3m TmMg(100)", "family": "joints between two conductors", "design": {"substrate": "TmMg", "film": "ZrTe", "fit": 1}, "method": "One abrupt interface between two stoichiometric slabs in vacuum, at 0 K, with the film strained to the substrate. Indices are on the axes of each space group's standard setting. Each crystal was relaxed beforehand in r²SCAN+rVV10 in VASP. The learned potential PET-MAD ranked its faces and endings, and with D3 chose the arrangement, and but for magnetic metals and some other magnets set the film's thinning and inner displacements and each slab's far face, which DFT holds as they are. r²SCAN+rVV10 in our DFT code (PAW, 480 eV, dipole correction) relaxed up to 6 Å on each side of the interface, and the same atoms of each slab alone, for up to three pairs of endings. The values are those of the pair with the highest work of separation less the cost of its two cuts, which is the potential's less what the bare slabs gain in DFT.", "check_against_measurements": {"summary": "The works were compared with published values for 30 pairs. The 6 pairs of solid elements, whose values rest on estimated surface energies, were 0.27 J/m² off (root mean square), but the 24 of a metal on a carbide, nitride or boride, mostly measured as liquid drops and then raised by 28% (the median by which the solid metals' calculated surface energies exceed their liquids' measured surface tensions), were 1.3 J/m² too high on average, and their differences hardly beat predicting none (1.15 against 1.26 J/m²). The work functions of 41 faces, nearly all of elements, were 0.31 eV off, and 0.11 eV too low on average. Works between other compounds, and the distance, are unchecked. About a fifth of the library was added after this comparison: most of its magnets, ordered alloys and semimetals, every crystal of over 24 atoms, and those with Pr, Nd or a noble gas.", "properties": {"work of separation": {"bar": "missed, with an error in a change of 1.18 J/m², against a bar of 0.45 and 1.44 for predicting no change", "least_change_taken_as_resolved": "1.45 J/m²"}, "contact potential": {"bar": "missed, with an error in a change of 0.41 eV, against a bar of 0.30 and 0.82 for predicting no change", "least_change_taken_as_resolved": "0.45 eV"}}}, "known_limit": "Where our DFT code holds a lanthanide's 4f shell in the core, it uses pslibrary's PAW files with an added f projector. That projector was set by agreement with VASP, so a repeat in VASP isn't wholly independent.", "warnings": ["The 4f electrons of Tm are held in the core, as for a trivalent atom, by pslibrary's PAW files with an added f projector that was set by agreement with VASP.", "Nothing tests how far the two crystals would react in time, or whether this interface could be grown. Other faces, endings or oxygen contents can give very different values."], "substrate": {"formula": "TmMg", "space_group": "Pm-3m", "lattice_lengths_A": [3.736, 3.736, 3.736], "face": "(100)", "cells_in_the_ending": 1, "outer_planes_before_relaxing": "Tm, Mg at 1.9 Å", "on_the_relaxed_bare_face": "each element's outermost atom lies at a depth of 0.0 Å for Tm and 1.8 Å for Mg", "bare_work_function_eV": 3.12}, "film": {"formula": "ZrTe", "space_group": "P-6m2", "lattice_lengths_A": [3.785, 3.785, 3.873], "face": "(10-10)", "cells_in_the_ending": 1, "outer_planes_before_relaxing": "Te, Zr at 1.1 Å", "on_the_relaxed_bare_face": "each element's outermost atom lies at a depth of 0.0 Å for Te and 1.3 Å for Zr", "note": "The lattice lengths are the unstrained crystal's, and the bare levels the strained film's.", "bare_work_function_eV": 4.51}, "fit": "1 cell of ZrTe(10-10) on 1 of TmMg(100), with [0001] along [010], in 14.0 Å² and 16 atoms; the film is strained by −1.3% and −3.5% in the plane and +2.7% along its normal", "values": {"work_of_separation_J_per_m2": 1.88, "shortest_distance_across_A": 3.26, "contact_potential_eV": 1.39}, "standard_errors": {}, "definitions": {"work_of_separation_J_per_m2": "The energy to part the interface into two relaxed slabs, with the film still strained.", "shortest_distance_across_A": "The shortest distance between an atom of the substrate and one of the film.", "contact_potential_eV": "The film's work function less the substrate's, on the bare faces that join."}, "search": ["the learned potential PET-MAD, with D3's dispersion, relaxed 32 placings of 2 pairs of endings, and has a work of separation of 2.05 J/m² for this one", "TmMg ends, before relaxing and in one cell of its face, in Tm, Mg at 1.9 Å", "ZrTe ends, before relaxing and in one cell of its face, in Te, Zr at 1.1 Å", "the potential has no spin, and was given Y in place of Tm"], "other_endings": ["in the same DFT with TmMg ending in Mg, Tm at 1.9 Å, which ranks 1.18 J/m² behind: contact potential +0.97 eV and work of separation 0.72 J/m², with a bare work function of 3.55 eV for TmMg and Te–Mg nearest across (its joined cell's furthest atom, of Mg, moved 0.26 Å)"], "bonding": "shortest distance across 3.26 Å (Te–Tm, the film's atom first); contacts within 1.17 times their covalent radii and 0.7 Å of both atoms' shortest: Te–Tm 28.7 per nm² at 3.26–3.27 Å, Zr–Tm 7.2 per nm² at 3.33 Å", "structure": {"cell_A": [[3.736, 0.0, 0.0], [0.0, 3.736, 0.0], [0.0, 0.0, 40.32]], "symbols": "Mg Tm Mg Tm Mg Tm Mg Tm Zr Te Zr Te Zr Te Zr Te", "substrate_atoms": 8, "positions_from_the_learned_potential_A": [[1.87, 1.87, 6.79], [3.73, 0.0, 8.78], [1.87, 1.87, 10.73], [0.0, 0.0, 12.64], [1.87, 1.87, 14.51], [3.73, 3.73, 16.44], [1.87, 1.86, 18.29], [3.73, 3.73, 20.24], [3.72, 1.86, 33.53], [1.85, 3.73, 32.58], [3.72, 3.72, 30.35], [1.85, 1.85, 29.19], [3.72, 1.86, 26.98], [1.85, 3.72, 25.84], [3.72, 3.72, 23.66], [1.85, 1.85, 22.25]], "relaxed_positions_A": [[1.87, 1.87, 6.79], [3.73, 0.0, 8.78], [1.87, 1.87, 10.73], [0.0, 0.0, 12.64], [1.87, 1.87, 14.51], [3.73, 3.73, 16.39], [1.87, 1.87, 18.16], [3.73, 3.73, 20.05], [3.73, 1.87, 33.32], [1.86, 3.73, 32.37], [3.73, 3.73, 30.14], [1.86, 1.86, 28.98], [3.73, 1.86, 26.75], [1.86, 3.73, 25.59], [3.73, 3.73, 23.38], [1.86, 1.86, 21.97]], "largest_force_eV_per_A": 0.025}, "run_times": ["structure search with the learned potential PET-MAD and D3 (16 atoms): 56 s on 16 vCPUs (Intel Xeon).", "r²SCAN+rVV10 relaxation of a slab in our DFT code, 4 runs (8 to 16 atoms): 18 to 58 s each on 16 vCPUs (AMD EPYC, Intel Xeon).", "r²SCAN+rVV10 single point of a slab in our DFT code, 4 runs (8 to 16 atoms): 10 to 36 s each on 16 vCPUs (AMD EPYC).", "r²SCAN+rVV10 relaxation of a slab in our DFT code (16 atoms): 75 s on 16 vCPUs (AMD EPYC).", "r²SCAN+rVV10 single point of a slab in our DFT code (16 atoms): 182 s on 16 vCPUs (Intel Xeon)."]}